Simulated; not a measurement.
{"formula": "Na4PbGe2Te6", "space_group": "C2", "property": "electric field gradients and quadrupole couplings", "method": {"name": "r²SCAN+rVV10", "program": "dft", "known_error": "In our tests on 74 crystals, 83 quadrupole couplings of various elements lay typically 10% from the measured ones, and within 25% four times in five, though small ones can be far off."}, "notes": ["The gradients are for atoms at rest. Vzz is the tensor's principal value of largest size. A coupling is the size of eQVzz/h, for the isotope's tabulated quadrupole moment Q (Stone, IAEA, INDC(NDS)-0833, 2021). A site's number counts its element's sites in the structure's order.", "Spin–orbit coupling is left out, which can move the gradients at and beside Pb and Te. In our tests it moved some heavy elements' by next to nothing, and Bi's in Bi₂Se₃ by over half.", "We haven't compared a gradient at Pb with measurement, so the known error doesn't cover it.", "The remaining notes are on the crystal's structure and ground state.", "Without spin–orbit coupling, the gap in r²SCAN+rVV10 of a compound of Pb, Bi or Po can be far wider than the real one, as it is in PbTe and Bi₂Te₃.", "With spin–orbit coupling a gap in r²SCAN+rVV10 is usually too narrow, so it needn't be nearer the real one than the gap without."], "values": {"sites": {"Na1": {"Vzz_1e21_V_per_m2": -0.5, "asymmetry": 0.11, "Vzz_axis": "towards a neighbouring Te", "isotope": "23Na", "quadrupole_coupling_size_MHz": 1.27, "highest_NQR_line_MHz": 0.634}, "Na2": {"Vzz_1e21_V_per_m2": 0.72, "asymmetry": 0.05, "Vzz_axis": "towards a neighbouring Te", "isotope": "23Na", "quadrupole_coupling_size_MHz": 1.81, "highest_NQR_line_MHz": 0.905}, "Na3": {"Vzz_1e21_V_per_m2": -0.29, "asymmetry": 0.48, "Vzz_axis": "towards a neighbouring Te", "isotope": "23Na", "quadrupole_coupling_size_MHz": 0.719, "highest_NQR_line_MHz": 0.373}, "Na4": {"Vzz_1e21_V_per_m2": -0.096, "asymmetry": 0.61, "Vzz_axis": "at 47° to its shortest bond (to Te)", "isotope": "23Na", "quadrupole_coupling_size_MHz": 0.241, "highest_NQR_line_MHz": 0.128}, "Pb": {"Vzz_1e21_V_per_m2": -0.36, "asymmetry": 0.04}, "Ge": {"Vzz_1e21_V_per_m2": -4.23, "asymmetry": 0.05, "isotope": "73Ge", "quadrupole_coupling_size_MHz": 20.0, "highest_NQR_line_MHz": 3.34}, "Te1": {"Vzz_1e21_V_per_m2": 49.2, "asymmetry": 0.38}, "Te2": {"Vzz_1e21_V_per_m2": 49.2, "asymmetry": 0.37}, "Te3": {"Vzz_1e21_V_per_m2": 48.9, "asymmetry": 0.38}}}, "structure": {"cell": {"a": 7.626, "b": 13.206, "c": 8.425, "beta": 107.54}, "sites": [["Na", "2a", 0, 0, 0], ["Na", "2a", 0, 0.3264, 0], ["Na", "2a", 0, 0.6642, 0], ["Na", "2b", 0, 0.4964, 0.5], ["Pb", "2b", 0, 0.1637, 0.5], ["Ge", "4c", 0.05, 0.8304, 0.6522], ["Te", "4c", 0.2413, 0.8315, 0.2527], ["Te", "4c", 0.2458, 0.9911, 0.7494], ["Te", "4c", 0.2409, 0.6676, 0.7461]], "relaxed_in": "r²SCAN+rVV10", "starting_structure": "a guess, made by putting other elements into another crystal's structure, and relaxing or resizing it with learned potentials"}, "ground_state": {"method": "r²SCAN+rVV10", "program": "dft", "energy_above_hull_meV_per_atom": 0, "magnetic_order": "none"}, "run_times": {"this_property": ["r²SCAN+rVV10 single point with electric field gradients (13 atoms, 100 k-points): 10 s on 16 vCPUs (AMD EPYC)."]}}